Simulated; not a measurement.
{"material": "amorphous HfSiO₄", "defect": "Mo in place of Si", "method": "These results are calculated by density functional theory, in the hybrid HSE06 unless a key names another functional. The film is modelled by 6 periodic cells, with no surface, which were chosen from 8 for a low energy, a wide gap and few dangling bonds. First the learned potential PET-MAD-S 1.6 quenched them from the melt at about 70 K/ps, with springs to keep hot anions from pairing. r²SCAN then aged each by keeping whichever of over 100 local disturbances lowered it, and r²SCAN+rVV10 relaxed it to zero stress. Plain r²SCAN then relaxed its atoms once more. Each site is a random Si atom of a cell. The film only relaxes about the defect, and isn't melted or annealed with it, so an impurity that was there during growth may be bonded otherwise. Our plane-wave PAW DFT code relaxed each charge at fixed volume and spin, first in r²SCAN (500 eV) from distorted starts and from the neighbouring charges' structures, and then in HSE06 (450 eV) from the best of those, at Γ. Spin–orbit coupling and zero-point motion are left out. Charged cells have Kumagai and Oba's correction, and vertical levels that of Gake et al., both in our own code, with the film's dielectric constants from perturbation theory in r²SCAN, at Γ in one to three of its cells.", "known_error": "In our tests, mostly on vacancies, H and main-group guests in oxides and nitrides, a site's thermodynamic level in HSE06 moved by 0.05 eV in VASP at the same structures (root mean square), by 0.2 in a cell four times as large, and by 0.2 with 60% more starts, which moved a mean of six sites by 0.1. Most hardly moved, and a few by 1 eV or more. Those starts moved HSE06's vertical levels by 0.4 eV, and formation energies in both HSE06 and r²SCAN by 0.2, apart from two sites in Si₃N₄. Where we compared them, HSE06's gaps of such cells lay from about 1.5 eV under measured ones (SiO₂ and AlN) to about 1 over (Nb₂O₅), so whether a level near an edge is in a real film's gap isn't settled.", "check_against_measurements": "In HSE06, eleven vertical levels in amorphous oxides were 0.9 eV from measured absorption, photoemission and detrapping energies (root mean square), which misses our bar of 0.6, though an absorption also has the attraction that these leave out. The error in a change was 1.2 eV, against 2.1 for predicting none. HSE06's thermodynamic levels in two silicate glasses failed against redox potentials in melts: under 80% of pairs were in order, and changes were worse than predicting none. A melt compensates each charge and these cells don't, and the errors follow the defect's charge, by about 1 eV for each unit.", "definitions": "A level is the Fermi level at which two relaxed charges are equal in energy, whatever barrier lies between them. A vertical level keeps the atoms of its first charge, and has no attraction between electron and hole. Each method's edges are its own highest filled and lowest empty levels of the same cell with nothing added. They can be tail states, and they and the film's own traps can lie on the miscoordinated atoms that a fast quench leaves. U is the level at which a charge gains an electron less that at which it loses one. It is given only at sites where every carrier is on or beside the defect, and the spin on the Mo changes in both steps with no bond between anions made or broken, so its mean needn't be the difference of the mean levels. A carrier counts as spread if under about half of it lies in a sphere of 15 atoms' volume. So small a cell can't hold a shallow, hydrogen-like state. A state with no unpaired electron is spin-restricted. Each method has its own state of each charge, which is the lowest that it found, except that one with a spread carrier has to be 0.7 eV lower to count, and one with a carrier trapped elsewhere 0.5 eV. Charges that weren't tried can be lower, as the film itself can trap further carriers. A bond is any contact within 0.45 Å of the covalent radii's sum that no third atom bridges at over 80°. Formation energies have the Fermi level at the method's own valence edge, and exchange atoms with bcc Mo and Si. They leave out what the glass itself gained, where undoing the defect shows a gain. If the Mo held all the change, its formal valence would be the charge plus 4. An atom's spin or share is that in its Voronoi cell.", "charges_tried": ["+2", "+1", "0", "−1"], "site": "6 of 6", "place_angstrom": [2.98, 1.28, 2.51], "bonds_of_the_Si_that_was_there_in_r2scan": "O at 1.59, O at 1.61, O at 1.63, O at 1.65 Å", "the_host_cells_atoms_by_number_of_bonds_in_r2scan": {"Hf": {"5": 3, "6": 12, "7": 3}, "O": {"2": 36, "3": 36}, "Si": {"4": 18}}, "structure_before_relaxing_made_from_the_r2scan_host": {"lattice_angstrom": [[11.503, -0.005, 0.246], [-0.005, 11.708, -0.087], [0.246, -0.087, 11.244]], "positions_angstrom": {"Hf1": [4.73, 9.12, 5.4], "Hf2": [11.22, 11.03, 1.56], "Hf3": [3.26, 10.63, 8.06], "Hf4": [6.1, 2.56, 10.02], "Hf5": [11.15, 4.14, 5.41], "Hf6": [0.31, 0.24, 9.45], "Hf7": [7.0, 9.18, 3.42], "Hf8": [7.96, 3.81, 1.02], "Hf9": [5.01, 0.48, 4.88], "Hf10": [8.44, 10.36, 5.98], "Hf11": [10.75, 2.57, 1.66], "Hf12": [3.76, 6.9, 3.51], "Hf13": [0.2, 5.58, 2.58], "Hf14": [6.19, 4.19, 4.73], "Hf15": [1.15, 3.53, 7.86], "Hf16": [9.31, 4.44, 9.1], "Hf17": [8.78, 1.14, 3.91], "Hf18": [2.84, 3.65, 4.81], "O19": [5.08, 11.12, 8.54], "O20": [7.39, 2.62, 5.31], "O21": [8.07, 10.08, 10.47], "O22": [9.92, 3.2, 11.4], "O23": [4.56, 1.51, 2.3], "O24": [4.51, 2.45, 4.93], "O25": [8.38, 10.76, 4.04], "O26": [1.13, 10.72, 4.95], "O27": [1.14, 11.14, 7.56], "O28": [5.47, 7.88, 3.83], "O29": [8.85, 7.53, 6.06], "O30": [4.18, 7.17, 1.52], "O31": [2.45, 2.82, 10.64], "O32": [10.13, 10.99, 9.15], "O33": [10.37, 10.15, 6.42], "O34": [10.85, 6.95, 7.58], "O35": [1.98, 6.53, 2.33], "O36": [0.61, 4.25, 0.92], "O37": [5.68, 4.45, 6.58], "O38": [0.27, 2.0, 8.65], "O39": [9.81, 2.66, 5.28], "O40": [4.0, 8.75, 7.37], "O41": [4.64, 1.43, 10.72], "O42": [2.02, 6.72, 7.61], "O43": [6.63, 2.12, 0.71], "O44": [2.31, 2.56, 3.18], "O45": [0.53, 8.11, 9.31], "O46": [8.84, 2.58, 2.45], "O47": [6.76, 9.24, 5.72], "O48": [8.51, 5.93, 8.13], "O49": [2.34, 0.88, 1.07], "O50": [6.34, 3.58, 2.67], "O51": [1.36, 5.11, 4.4], "O52": [9.48, 10.23, 1.32], "O53": [10.56, 0.79, 2.93], "O54": [6.78, 1.02, 3.3], "O55": [6.97, 9.44, 1.51], "O56": [10.72, 6.71, 1.57], "O57": [3.85, 10.98, 6.02], "O58": [3.78, 7.14, 5.62], "O59": [7.65, 5.52, 4.67], "O60": [10.01, 5.72, 10.44], "O61": [7.64, 3.94, 10.27], "O62": [2.98, 5.41, 11.24], "O63": [4.44, 6.16, 8.07], "O64": [8.8, 0.68, 6.1], "O65": [1.87, 8.01, 0.22], "O66": [6.29, 0.24, 6.39], "O67": [1.07, 8.8, 6.71], "O68": [2.98, 0.01, 3.55], "O69": [2.47, 0.39, 9.62], "O70": [3.12, 4.03, 7.05], "O71": [11.27, 0.98, 0.4], "O72": [0.74, 10.19, 10.8], "O73": [3.01, 9.03, 3.99], "O74": [6.84, 1.36, 8.74], "O75": [4.89, 3.74, 9.03], "O76": [7.73, 10.74, 7.99], "O77": [4.26, 5.01, 4.05], "O78": [1.16, 2.95, 5.82], "O79": [8.34, 5.67, 1.42], "O80": [8.46, 7.83, 3.58], "O81": [10.28, 5.95, 4.47], "O82": [1.17, 4.69, 9.47], "O83": [10.96, 4.36, 7.49], "O84": [5.42, 10.47, 3.91], "O85": [8.8, 7.98, 0.19], "O86": [8.98, 8.61, 8.41], "O87": [11.08, 3.72, 3.33], "O88": [8.7, 2.96, 7.78], "O89": [1.09, 10.15, 2.43], "O90": [2.82, 9.36, 9.46], "Si91": [8.6, 2.3, 6.36], "Si92": [3.53, 7.18, 7.22], "Si93": [1.56, 8.88, 10.3], "Si94": [0.46, 10.25, 6.33], "Si95": [6.07, 2.03, 2.23], "Si96": [6.41, 0.03, 7.99], "Si97": [2.75, 6.85, 0.89], "Si98": [9.26, 7.24, 7.6], "Si99": [3.07, 1.34, 10.81], "Si100": [0.71, 7.64, 7.78], "Si101": [1.84, 4.31, 10.87], "Si102": [9.43, 6.55, 0.59], "Si103": [4.55, 4.57, 7.71], "Si104": [8.79, 6.67, 4.64], "Si105": [8.82, 10.08, 9.07], "Si106": [8.27, 9.43, 0.6], "Si107": [2.06, 10.32, 3.7], "Mo108": [2.98, 1.28, 2.51]}}, "gap_in_hse06_ev": 5.85, "gap_in_r2scan_ev": 4.68, "levels": [{"charges": "+2/+1", "above_valence_edge_in_hse06_ev": 1.96, "below_conduction_edge_in_hse06_ev": 3.89, "above_valence_edge_in_r2scan_ev": 1.39}, {"charges": "+1/0", "above_valence_edge_in_hse06_ev": 3.15, "below_conduction_edge_in_hse06_ev": 2.7, "above_valence_edge_in_r2scan_ev": 2.46}, {"charges": "0/−1", "above_valence_edge_in_hse06_ev": 4.29, "below_conduction_edge_in_hse06_ev": 1.56, "above_valence_edge_in_r2scan_ev": 3.5}], "vertical_levels": [{"from_charge": "+2", "to_charge": "+1", "above_valence_edge_in_hse06_ev": 3.17, "below_conduction_edge_in_hse06_ev": 2.68}, {"from_charge": "+1", "to_charge": "+2", "above_valence_edge_in_hse06_ev": 0.76, "below_conduction_edge_in_hse06_ev": 5.1}, {"from_charge": "+1", "to_charge": "0", "above_valence_edge_in_hse06_ev": 4.55, "below_conduction_edge_in_hse06_ev": 1.31}, {"from_charge": "0", "to_charge": "+1", "above_valence_edge_in_hse06_ev": 1.39, "below_conduction_edge_in_hse06_ev": 4.46}, {"from_charge": "0", "to_charge": "−1", "above_valence_edge_in_hse06_ev": 5.8, "below_conduction_edge_in_hse06_ev": 0.05}, {"from_charge": "−1", "to_charge": "0", "above_valence_edge_in_hse06_ev": 2.77, "below_conduction_edge_in_hse06_ev": 3.09}], "u_by_charge_in_hse06_ev": {"+1": 1.19, "0": 1.14}, "states_in_hse06": [{"charge": "+2", "unpaired_electrons": 0, "lowest_of_the_charges_tried_at_fermi_levels": "below 1.96 eV", "formation_energy_in_r2scan_ev": 0.61, "correction_included_in_hse06_ev": 0.86, "bonds_of_the_added_Mo": "O at 1.72, O at 1.77, O at 1.77, O at 1.83, O at 2.11 Å", "unpaired_electrons_tried_in_either_method": [0], "starts": {"HSE06": 1, "r²SCAN": 7}, "largest_force_ev_per_angstrom": 0.022, "relaxed_positions_of_atoms_that_moved_over_0.15_angstrom": {"Hf2": [11.14, 10.89, 1.59], "Hf3": [3.46, 10.62, 8.22], "Hf4": [6.29, 2.58, 9.96], "Hf5": [11.02, 4.02, 5.42], "Hf6": [0.39, 0.11, 9.53], "Hf8": [8.16, 3.81, 0.94], "Hf9": [5.4, 0.68, 5.28], "Hf10": [8.55, 10.22, 5.98], "Hf14": [6.13, 4.48, 4.55], "Hf15": [0.91, 3.45, 8.01], "Hf16": [9.12, 4.59, 8.89], "Hf17": [8.9, 1.03, 3.86], "Hf18": [2.81, 3.83, 5.12], "O19": [5.27, 10.86, 8.86], "O20": [6.79, 2.75, 5.42], "O21": [7.99, 9.9, 10.35], "O22": [10.12, 3.2, 11.44], "O23": [4.71, 1.76, 2.17], "O24": [3.95, 1.96, 4.63], "O25": [8.52, 10.67, 4.03], "O26": [1.27, 10.76, 5.06], "O27": [1.29, 11.0, 7.68], "O28": [5.45, 8.04, 3.77], "O29": [9.06, 7.77, 5.92], "O31": [2.34, 2.92, 10.28], "O32": [10.18, 10.94, 9.28], "O33": [10.45, 10.58, 6.46], "O34": [10.84, 6.78, 7.64], "O36": [0.73, 4.13, 1.0], "O37": [4.78, 4.29, 6.07], "O38": [0.17, 1.83, 8.7], "O39": [9.4, 2.66, 5.29], "O41": [4.66, 1.77, 10.71], "O43": [6.75, 2.24, 0.72], "O44": [2.08, 2.81, 3.29], "O46": [8.91, 2.43, 2.37], "O48": [8.37, 6.08, 7.88], "O49": [2.42, 1.36, 1.06], "O50": [6.51, 3.66, 2.75], "O51": [1.28, 5.09, 4.56], "O52": [9.33, 10.38, 1.23], "O53": [10.71, 0.71, 3.0], "O56": [10.76, 6.52, 1.47], "O57": [4.09, 11.06, 6.2], "O59": [7.59, 5.73, 4.85], "O60": [9.76, 5.73, 10.36], "O64": [8.21, 0.67, 5.89], "O66": [6.04, 0.87, 7.16], "O67": [0.78, 8.74, 6.6], "O68": [2.73, -0.18, 3.27], "O70": [2.84, 3.94, 7.34], "O71": [11.38, 0.86, 0.49], "O74": [7.18, 0.96, 9.49], "O75": [5.21, 3.62, 8.66], "O77": [4.21, 5.03, 3.81], "O82": [0.85, 4.75, 9.53], "O83": [10.69, 4.18, 7.5], "O84": [5.5, 10.72, 4.1], "O86": [9.14, 8.71, 8.24], "O88": [8.22, 3.0, 7.74], "O89": [0.81, 9.87, 2.6], "Si91": [8.11, 2.3, 6.31], "Si95": [6.3, 2.13, 2.26], "Si96": [6.52, 0.0, 8.42], "Si98": [9.32, 7.31, 7.47], "Si99": [3.11, 1.56, 10.7], "Si103": [4.38, 4.48, 7.64], "Si107": [1.9, 10.16, 3.72], "Mo108": [3.06, 1.49, 2.77]}}, {"charge": "+1", "unpaired_electrons": 1, "carriers": "on or beside the defect", "lowest_of_the_charges_tried_at_fermi_levels": "above 1.96 eV and below 3.15 eV", "formation_energy_in_r2scan_ev": 2.0, "correction_included_in_hse06_ev": 0.26, "bonds_of_the_added_Mo": "O at 1.74, O at 1.82, O at 1.83, O at 1.94, O at 2.15 Å", "atoms_with_most_spin": [{"atom": "Mo108", "spin": 0.77}], "unpaired_electrons_tried_in_either_method": [1], "starts": {"HSE06": 1, "r²SCAN": 10}, "largest_force_ev_per_angstrom": 0.015, "relaxed_positions_of_atoms_that_moved_over_0.15_angstrom": {"Hf2": [11.16, 10.89, 1.6], "Hf3": [3.43, 10.63, 8.24], "Hf6": [0.37, 0.11, 9.52], "Hf7": [6.98, 9.33, 3.41], "Hf8": [8.16, 3.77, 0.96], "Hf9": [5.32, 0.69, 5.26], "Hf11": [10.91, 2.48, 1.64], "Hf14": [6.15, 4.47, 4.55], "Hf15": [0.95, 3.44, 8.01], "Hf16": [9.15, 4.54, 8.93], "Hf17": [8.93, 1.07, 3.86], "Hf18": [2.83, 3.87, 5.11], "O19": [5.26, 10.9, 8.85], "O20": [6.82, 2.74, 5.43], "O21": [8.0, 9.93, 10.39], "O22": [10.12, 3.19, 11.42], "O23": [4.69, 1.69, 2.17], "O24": [3.89, 2.0, 4.73], "O25": [8.53, 10.7, 4.03], "O26": [1.25, 10.76, 5.05], "O27": [1.28, 10.98, 7.68], "O28": [5.45, 8.06, 3.78], "O29": [9.04, 7.76, 5.96], "O31": [2.28, 2.94, 10.22], "O32": [10.18, 10.9, 9.27], "O33": [10.46, 10.48, 6.48], "O34": [10.87, 6.8, 7.63], "O37": [4.81, 4.32, 6.07], "O38": [0.15, 1.82, 8.66], "O39": [9.41, 2.72, 5.26], "O41": [4.58, 1.8, 10.72], "O43": [6.76, 2.2, 0.74], "O44": [2.2, 3.07, 3.23], "O46": [8.97, 2.44, 2.37], "O48": [8.41, 6.03, 7.9], "O49": [2.22, 1.43, 1.05], "O50": [6.5, 3.63, 2.75], "O51": [1.26, 5.16, 4.59], "O52": [9.36, 10.32, 1.27], "O53": [10.74, 0.72, 3.0], "O56": [10.73, 6.54, 1.51], "O57": [4.05, 11.06, 6.21], "O59": [7.59, 5.73, 4.85], "O60": [9.76, 5.72, 10.4], "O64": [8.37, 0.7, 5.93], "O66": [6.11, 0.8, 7.07], "O67": [0.87, 8.72, 6.59], "O68": [2.74, -0.19, 3.23], "O70": [2.87, 3.96, 7.36], "O74": [7.15, 1.0, 9.44], "O75": [5.24, 3.62, 8.66], "O77": [4.25, 5.08, 3.82], "O82": [0.84, 4.79, 9.5], "O83": [10.72, 4.18, 7.52], "O84": [5.47, 10.73, 4.1], "O86": [9.11, 8.64, 8.33], "O88": [8.27, 3.0, 7.73], "O89": [0.8, 9.85, 2.6], "Si91": [8.16, 2.32, 6.31], "Si95": [6.24, 2.08, 2.27], "Si96": [6.52, 0.0, 8.39], "Si99": [3.02, 1.58, 10.77], "Si101": [1.7, 4.37, 10.78], "Si103": [4.41, 4.48, 7.64], "Si107": [1.92, 10.19, 3.69], "Mo108": [2.99, 1.57, 2.82]}}, {"charge": "0", "unpaired_electrons": 2, "carriers": "on or beside the defect", "lowest_of_the_charges_tried_at_fermi_levels": "above 3.15 eV and below 4.29 eV", "formation_energy_in_r2scan_ev": 4.45, "bonds_of_the_added_Mo": "O at 1.76, O at 1.94, O at 1.97, O at 2.01, O at 2.24 Å", "atoms_with_most_spin": [{"atom": "Mo108", "spin": 1.61}], "unpaired_electrons_tried_in_either_method": [0, 2], "starts": {"HSE06": 1, "r²SCAN": 14}, "largest_force_ev_per_angstrom": 0.023, "relaxed_positions_of_atoms_that_moved_over_0.15_angstrom": {"Hf9": [4.81, 0.47, 4.92], "Hf12": [3.79, 7.03, 3.4], "Hf14": [6.19, 4.44, 4.55], "Hf15": [0.97, 3.5, 7.96], "Hf16": [9.2, 4.53, 9.01], "Hf17": [8.99, 1.1, 3.89], "Hf18": [2.87, 4.02, 5.08], "O20": [7.03, 2.89, 5.46], "O23": [4.8, 1.31, 2.58], "O24": [3.8, 2.24, 4.79], "O25": [8.55, 10.72, 4.06], "O29": [8.98, 7.7, 6.01], "O31": [2.28, 2.95, 10.25], "O33": [10.39, 10.32, 6.5], "O37": [4.9, 4.41, 6.12], "O38": [0.12, 1.9, 8.61], "O39": [9.56, 2.77, 5.25], "O41": [4.52, 1.76, 10.82], "O44": [2.24, 3.33, 3.17], "O46": [8.98, 2.53, 2.4], "O48": [8.42, 6.02, 8.0], "O49": [2.15, 1.31, 1.04], "O51": [1.24, 5.3, 4.58], "O53": [10.77, 0.8, 2.95], "O54": [7.09, 1.01, 3.29], "O55": [6.97, 9.6, 1.55], "O59": [7.61, 5.73, 4.8], "O60": [9.78, 5.76, 10.44], "O62": [2.9, 5.46, 11.1], "O64": [8.56, 0.78, 6.02], "O66": [6.04, 0.48, 6.54], "O68": [3.01, -0.04, 3.7], "O70": [2.9, 4.04, 7.35], "O74": [6.92, 1.23, 8.98], "O75": [5.17, 3.67, 8.74], "O77": [4.28, 5.13, 3.82], "O78": [1.11, 3.09, 5.87], "O82": [0.85, 4.82, 9.47], "O83": [10.78, 4.3, 7.51], "O85": [8.74, 7.99, 0.35], "O88": [8.46, 3.04, 7.75], "Si91": [8.33, 2.41, 6.31], "Si95": [6.24, 1.95, 2.31], "Si99": [2.96, 1.54, 10.77], "Si101": [1.7, 4.41, 10.76], "Mo108": [2.91, 1.75, 2.79]}}, {"charge": "−1", "unpaired_electrons": 3, "carriers": "on or beside the defect", "lowest_of_the_charges_tried_at_fermi_levels": "above 4.29 eV", "formation_energy_in_r2scan_ev": 7.95, "correction_included_in_hse06_ev": 0.04, "bonds_of_the_added_Mo": "O at 1.89, O at 2.02, O at 2.13, O at 2.14, O at 2.15 Å", "atoms_with_most_spin": [{"atom": "Mo108", "spin": 2.42}, {"atom": "O44", "spin": 0.11, "from_the_added_atom_angstrom": 1.9, "bonds": "Mo at 1.89, Hf at 2.04, Hf at 2.66 Å"}, {"atom": "O49", "spin": 0.1, "from_the_added_atom_angstrom": 2.1, "bonds": "Si at 1.64, Mo at 2.14, Hf at 2.51 Å"}, {"atom": "O23", "spin": 0.1, "from_the_added_atom_angstrom": 2.0, "bonds": "Si at 1.59, Mo at 2.02, Hf at 2.33 Å"}], "other_minima": [{"uncorrected_energy_over_this_in_hse06_ev": 0.21, "unpaired_electrons": 3}, {"uncorrected_energy_over_this_in_hse06_ev": 0.54, "unpaired_electrons": 1}], "unpaired_electrons_tried_in_either_method": [1, 3], "starts": {"HSE06": 3, "r²SCAN": 21}, "largest_force_ev_per_angstrom": 0.037, "relaxed_positions_of_atoms_that_moved_over_0.15_angstrom": {"Hf7": [7.09, 9.32, 3.46], "Hf8": [8.19, 3.65, 0.99], "Hf9": [4.72, 0.49, 4.89], "Hf11": [11.05, 2.49, 1.6], "Hf12": [3.88, 7.08, 3.37], "Hf13": [0.37, 5.46, 2.64], "Hf14": [6.22, 4.43, 4.55], "Hf15": [1.01, 3.51, 7.98], "Hf16": [9.2, 4.52, 8.99], "Hf17": [9.07, 1.08, 3.89], "Hf18": [2.85, 4.11, 5.03], "O19": [5.06, 11.14, 8.69], "O20": [7.03, 2.85, 5.45], "O21": [8.04, 9.92, 10.47], "O22": [10.15, 3.16, 11.39], "O23": [4.85, 1.33, 2.72], "O24": [3.73, 2.3, 4.83], "O25": [8.62, 10.68, 4.11], "O28": [5.57, 7.99, 3.82], "O29": [9.02, 7.67, 5.97], "O30": [4.19, 7.26, 1.37], "O31": [2.27, 3.03, 10.12], "O33": [10.42, 10.35, 6.49], "O37": [4.95, 4.41, 6.14], "O38": [0.13, 1.91, 8.62], "O39": [9.57, 2.74, 5.25], "O41": [4.43, 1.82, 10.93], "O44": [2.28, 3.68, 3.11], "O46": [9.12, 2.47, 2.39], "O48": [8.43, 6.05, 8.02], "O49": [1.88, 1.63, 1.03], "O50": [6.52, 3.49, 2.76], "O51": [1.18, 5.39, 4.65], "O53": [10.84, 0.71, 2.97], "O54": [7.23, 0.93, 3.19], "O56": [10.75, 6.52, 1.6], "O59": [7.62, 5.72, 4.8], "O60": [9.81, 5.68, 10.47], "O62": [2.93, 5.49, 11.08], "O64": [8.55, 0.76, 6.04], "O66": [5.97, 0.52, 6.55], "O70": [2.91, 4.08, 7.37], "O71": [11.08, 0.82, 0.36], "O74": [6.84, 1.28, 9.0], "O75": [5.16, 3.72, 8.8], "O77": [4.38, 5.2, 3.83], "O78": [1.13, 3.13, 5.89], "O79": [8.35, 5.51, 1.53], "O82": [0.86, 4.91, 9.43], "O83": [10.77, 4.3, 7.53], "O84": [5.51, 10.56, 4.06], "O85": [8.77, 7.88, 0.37], "O86": [8.96, 8.71, 8.28], "O87": [11.2, 3.64, 3.39], "O88": [8.46, 3.04, 7.73], "Si91": [8.32, 2.39, 6.3], "Si95": [6.29, 1.91, 2.34], "Si99": [2.86, 1.64, 10.81], "Si101": [1.71, 4.47, 10.71], "Si102": [9.41, 6.44, 0.69], "Mo108": [2.92, 1.92, 2.88]}}]}